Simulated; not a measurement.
{"material": "Au₂Bi on 6H-SiC(000-1)", "family": "contacts to silicon carbide", "design": {"semiconductor": "6H-SiC", "face": "(000-1)", "contact": "Au2Bi"}, "name": "Au₂Bi on 6H-SiC(000-1)", "semiconductor": "6H-SiC", "semiconductor_face": "(000-1)", "contact": "Au2Bi", "contact_structure": "relaxed from COD 9013900", "contact_space_group": "Fd-3m", "spin": "none, so any magnetic order is left out", "terminating_element": null, "segregated_element": null, "method": "Periodic cells of alternating semiconductor and contact, each with two interfaces and its own orientation of the contact, which takes the strain. The learned potential PET-MAD chose each cell's endings and arrangement. Our DFT code then relaxed all but the semiconductor's middle in r²SCAN (PAW, 480 eV). A barrier joins r²SCAN's Fermi level to the bulk's HSE06 band edges through the electrostatic potential in that middle, with spin–orbit coupling in the valence edge. It is the named face's, and the interface energy is the mean of that face's and the opposite one's. The interface energy is against the bulk semiconductor and the strained contact, whose strain energy is the learned potential's, at the chemical potentials given, which are in the middle of any range that is left free, and against the pure element for any added atoms. That with no reservoir has each cell at the potentials that favour it least, of those that the two crystals allow. A relaxation has settled once its forces are under 0.12 eV/Å and the next step promises under 0.03 eV, or once they are under 0.35 eV/Å and two steps have gained under 0.03 eV.", "check_against_measurements": {"summary": "This method failed its comparison with measurements on such contacts. Against 8 published barriers of cleanly laid or reacted contacts on bare 6H-SiC, it was 0.39 eV off (root mean square), and 0.18 eV too high on average. Seven more, on oxygen-covered 3C-SiC, were 0.71 eV too low. Over all 15, the difference between two contacts was 0.51 eV off, which is worse than the 0.41 eV of predicting none, and had the right sign in only 12 of 23 pairs that differ by 0.2 eV or more. Most compounds, and interface energies, are unchecked. The calculated gaps are 0.11 to 0.14 eV under the measured ones in Hara's thesis (Kyoto University). So these values are this method's, and aren't known to be a real contact's.", "properties": {}}, "notes": ["with one cell, the barrier is that of the arrangement found, and another search could give a different one", "on this polar face the barrier is rough, as the potential's slope in the semiconductor's middle is followed in a straight line to the face", "every interface is clean and at 0 K; the search lets the outer 3 to 4 Å of each crystal mix, which for a reactive metal can take up most or all of the contact, as that may be only 11 Å thick", "the search is short and can miss the lowest arrangement, and the barriers have no image lowering or band bending", "the k-mesh is shifted to leave out the zone's centre, so states at a band's very edge aren't sampled; a negative barrier means that the Fermi level lies in the band, and its size is rough", "VASP supplied the band edges' small steps from the k-mesh to the true extrema, and the spin–orbit shift", "the search could add or remove outer atoms, so the element that meets the contact needn't be the one that usually ends this face"], "electron_barrier_eV": 0.89, "hole_barrier_eV": 2.02, "hse06_band_gap_eV": 2.91, "interface_energy_J_per_m2": 1.3, "interface_energy_with_no_reservoir_J_per_m2": 1.67, "values_are": "means over the cells", "cells_without_a_result": 0, "barrier_standard_error_eV": 0.27, "barrier_standard_error_is": "from the 0.27 eV by which such a contact's cells usually scatter", "chemical_potentials_against_the_elements_eV": {"Si": -0.36, "C": -0.36, "Au": 0.02, "Bi": 0.02}, "cells": [{"contact_face": "(111)", "contact_strains_percent": [-6.1, -6.1], "area_angstrom2": 24.6, "formula": "C24Au11Bi6Si27", "electron_barrier_eV": 0.89, "hole_barrier_eV": 2.02, "interface_energy_J_per_m2": 1.3, "rough_electron_barrier_at_the_opposite_face_eV": 1.41, "k_mesh": [6, 6, 1], "largest_force_eV_per_angstrom": 0.092, "relaxation_settled": true, "thickest_mixed_layer_angstrom": 0.0, "contact_atoms": 17, "contact_atoms_over_3.6_angstrom_from_the_semiconductors": 12, "structure_from_the_learned_potential": {"lattice_angstrom": [[4.615, 2.664, 0.0], [-4.615, 2.664, 0.0], [-1.384, -0.342, 38.172]], "species": ["Au", "Bi", "Au", "Bi", "Au", "Au", "Si", "Si", "Si", "C", "C", "C", "Si", "Si", "Si", "C", "C", "C", "Si", "Si", "Si", "C", "C", "C", "Si", "Si", "Si", "C", "C", "C", "Si", "Si", "Si", "C", "C", "C", "Si", "Si", "Si", "C", "C", "C", "Si", "Si", "Si", "C", "C", "C", "Si", "Si", "Si", "C", "C", "C", "Si", "Si", "Si", "Au", "Au", "Bi", "Au", "Bi", "Au", "Au", "Au", "Bi", "Au", "Bi"], "cartesian_positions_angstrom": [[-0.761, 4.862, -16.898], [-1.148, 2.223, -15.621], [1.638, 2.041, -15.258], [1.35, 4.483, -13.042], [-0.032, 1.816, -12.868], [2.982, 1.792, -12.816], [-0.001, 1.778, -10.437], [-1.534, 4.441, -10.41], [1.54, 4.442, -10.342], [3.084, 3.553, -9.767], [1.537, 0.897, -9.764], [-0.003, 3.55, -9.759], [-0.002, 3.552, -7.867], [1.538, 0.893, -7.869], [3.08, 3.553, -7.87], [1.54, 2.667, -7.25], [0.001, 5.33, -7.251], [-1.54, 2.665, -7.25], [-1.538, 2.666, -5.351], [0.001, 0.001, -5.351], [1.54, 2.666, -5.351], [1.539, 0.889, -4.721], [-1.538, 0.889, -4.721], [0.001, 3.553, -4.722], [1.538, 0.888, -2.831], [-1.538, 0.888, -2.831], [0.0, 3.553, -2.831], [0.0, 1.776, -2.204], [1.538, 4.441, -2.204], [-1.538, 4.441, -2.204], [0.0, 1.776, -0.317], [1.538, 4.441, -0.317], [-1.538, 4.441, -0.317], [-1.538, 2.664, 0.307], [0.0, 0.0, 0.307], [1.538, 2.664, 0.307], [-1.538, 2.664, 2.2], [0.0, 0.0, 2.2], [1.538, 2.664, 2.2], [0.0, 1.776, 2.831], [1.538, 4.441, 2.831], [-1.538, 4.441, 2.831], [-0.0, 1.775, 4.712], [1.539, 4.439, 4.716], [-1.537, 4.439, 4.712], [1.538, 0.891, 5.347], [-1.535, 0.884, 5.349], [-0.0, 3.549, 5.351], [1.535, 0.892, 7.228], [-0.003, 3.545, 7.235], [3.078, 3.545, 7.233], [-1.544, 2.662, 7.848], [-4.616, 2.658, 7.861], [1.539, 2.662, 7.874], [-1.871, 2.493, 9.693], [-4.288, 2.508, 9.714], [1.554, 3.004, 9.741], [-0.061, 1.78, 11.157], [-1.501, 4.428, 11.205], [-3.459, 3.018, 13.357], [-0.463, 2.979, 13.65], [2.642, 2.85, 14.795], [0.433, 4.483, 16.154], [-1.633, 2.748, 16.495], [0.888, 1.834, 17.023], [3.213, 3.032, 18.479], [-3.096, 2.653, 19.123], [-0.059, 2.949, 20.18]]}, "structure_relaxed_in_r2scan": {"lattice_angstrom": [[4.615, 2.664, 0.0], [-4.615, 2.664, 0.0], [-1.399, -0.267, 38.229]], "species": ["Au", "Bi", "Au", "Bi", "Au", "Au", "Si", "Si", "Si", "C", "C", "C", "Si", "Si", "Si", "C", "C", "C", "Si", "Si", "Si", "C", "C", "C", "Si", "Si", "Si", "C", "C", "C", "Si", "Si", "Si", "C", "C", "C", "Si", "Si", "Si", "C", "C", "C", "Si", "Si", "Si", "C", "C", "C", "Si", "Si", "Si", "C", "C", "C", "Si", "Si", "Si", "Au", "Au", "Bi", "Au", "Bi", "Au", "Au", "Au", "Bi", "Au", "Bi"], "cartesian_positions_angstrom": [[-0.745, 4.84, -16.904], [-1.103, 2.2, -15.641], [1.679, 2.081, -15.242], [1.35, 4.526, -13.058], [-0.096, 1.843, -12.845], [2.955, 1.833, -12.792], [-0.012, 1.773, -10.426], [-1.535, 4.441, -10.4], [1.538, 4.437, -10.351], [3.077, 3.549, -9.755], [1.534, 0.892, -9.764], [-0.003, 3.545, -9.758], [-0.002, 3.549, -7.873], [1.537, 0.889, -7.875], [3.076, 3.551, -7.87], [1.536, 2.662, -7.24], [-0.001, 5.328, -7.244], [-1.54, 2.664, -7.241], [-1.54, 2.664, -5.352], [0.0, 0.0, -5.354], [1.537, 2.665, -5.352], [1.538, 0.889, -4.715], [-1.538, 0.887, -4.715], [-0.002, 3.553, -4.715], [1.538, 0.888, -2.831], [-1.538, 0.888, -2.831], [0.0, 3.553, -2.831], [0.0, 1.776, -2.204], [1.538, 4.441, -2.204], [-1.538, 4.441, -2.204], [0.0, 1.776, -0.317], [1.538, 4.441, -0.317], [-1.538, 4.441, -0.317], [-1.538, 2.664, 0.307], [0.0, 0.0, 0.307], [1.538, 2.664, 0.307], [-1.538, 2.664, 2.2], [0.0, 0.0, 2.2], [1.538, 2.664, 2.2], [0.0, 1.776, 2.831], [1.538, 4.441, 2.831], [-1.538, 4.441, 2.831], [0.001, 1.772, 4.715], [1.54, 4.435, 4.719], [-1.536, 4.434, 4.716], [1.538, 0.885, 5.34], [-1.535, 0.878, 5.344], [0.002, 3.545, 5.35], [1.541, 0.887, 7.224], [-0.002, 3.536, 7.242], [3.082, 3.538, 7.231], [-1.542, 2.651, 7.842], [-4.611, 2.655, 7.857], [1.544, 2.652, 7.869], [-1.886, 2.499, 9.687], [-4.271, 2.565, 9.709], [1.599, 2.928, 9.751], [-0.077, 1.796, 11.167], [-1.42, 4.4, 11.202], [-3.489, 3.083, 13.41], [-0.48, 3.041, 13.639], [2.654, 2.934, 14.806], [0.386, 4.488, 16.199], [-1.638, 2.71, 16.502], [0.904, 1.837, 16.943], [3.227, 3.017, 18.532], [-3.094, 2.665, 19.089], [-0.122, 2.971, 20.21]]}}], "notes_on_the_results": {"notes": ["the search could add or remove atoms at the chemical potentials given, as if from a reservoir, and the interface energy includes what that gained; had the two crystals been their only source, with pure elements left over, the same cells would give 1.67 J/m², or less if those elements reacted in turn"]}, "run_times": ["structure search with the learned potential PET-MAD (68 atoms): 288 s on 16 vCPUs (Intel Xeon).", "r²SCAN relaxation in our DFT code (68 atoms): 123 s on 16 vCPUs (Intel Xeon).", "r²SCAN single point in our DFT code (68 atoms): 155 s on 16 vCPUs (Intel Xeon)."]}